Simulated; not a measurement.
{"formula": "Ca4TeSe3", "space_group": "P2/c", "property": "relaxed structure and formation energy", "method": {"name": "r²SCAN+rVV10", "program": "dft", "known_error": "On compounds with a large volume per atom in our tests, it missed measured formation enthalpies by 0.06 eV per atom and volumes by 1.7% on average. Its competing phases and elements may have used one too. Put on one zero, their energies agreed within 0.13 meV per atom in nine of ten, but about one magnetic run in fifty ended in another state."}, "notes": ["A learned potential took the relaxation's first steps, and DFT finished it. No distortion of lower symmetry was looked for, except any that an order of spins or orbitals brings, so the crystal may be unstable against one.", "The values with spin–orbit coupling rest on a further run, with no atom moved. All the others leave it out.", "The hull is built from a list of measured and predicted phases of these elements, in the same method. Most of those were relaxed by a learned potential and then loosely by DFT, which in a few left the potential's cell as it was.", "A label such as Ca1 counts that element's sites, in the structure's order.", "The formation energy is relative to fcc Ca, trigonal Te and trigonal Se.", "Our list of phases has no other structure of this formula, so none was compared.", "The gap in r²SCAN+rVV10 is typically 20 to 30% too narrow, by our tests.", "With spin–orbit coupling a gap in r²SCAN+rVV10 is usually too narrow, so it needn't be nearer the real one than the gap without."], "values": {"formation_energy_eV_per_atom": -2.215, "energy_above_hull_meV_per_atom": 20, "cohesive_energy_eV_per_atom": 4.65, "band_gap_eV": 2.17, "gap_is_direct": true, "least_direct_gap_eV": 2.17, "density_g_per_cm3": 3.99, "volume_Å3_per_atom": 27.3, "magnetic_order": "none", "formation_energy_with_spin_orbit_eV_per_atom": -2.211, "band_gap_with_spin_orbit_eV": 2.0, "least_direct_gap_with_spin_orbit_eV": 2.0, "dimensions_of_bonding": 3, "is_polar": false, "nearest_neighbours_Å": {"Ca–Se": 2.92, "Ca–Te": 3.08}, "neighbours": {"Ca1": "5 Se at 2.93 to 3.05 Å and 1 Te at 3.08 Å [CaSe₅Te octahedron]", "Ca2": "4 Se at 2.92 to 3.04 Å and 2 Te at 3.10 and 3.11 Å [CaSe₄Te₂ octahedron, angles 87 to 93°]", "Te": "6 Ca (2 at 3.08, 2 at 3.10 and 2 at 3.11 Å)", "Se1": "6 Ca (2 at 2.98, 2 at 2.99 and 2 at 3.01 Å)", "Se2": "6 Ca (2 at 2.92, 2 at 3.01 and 2 at 3.04 Å)", "Se3": "6 Ca (2 at 2.93, 2 at 2.94 and 2 at 3.05 Å)"}, "lowest_mixture_of_other_formulas": [{"formula": "CaSe", "space_group": "Fm-3m", "share_of_atoms": 0.75, "formation_energy_eV_per_atom": -2.337, "structure_is_from": "the Materials Project"}, {"formula": "CaTe", "space_group": "Fm-3m", "share_of_atoms": 0.25, "formation_energy_eV_per_atom": -1.927, "structure_is_from": "the Materials Project"}], "energy_above_that_mixture_meV_per_atom": 20}, "structure": {"cell": {"a": 7.377, "b": 8.523, "c": 7.371, "beta": 109.51}, "sites": [["Ca", "4g", 0.2521, 0.1178, 0.0077], ["Ca", "4g", 0.2634, 0.3673, 0.4978], ["Te", "2e", 0, 0.6257, 0.25], ["Se", "2e", 0, 0.1231, 0.25], ["Se", "2f", 0.5, 0.3728, 0.25], ["Se", "2f", 0.5, 0.8769, 0.25]], "relaxed_in": "r²SCAN+rVV10", "before_relaxation": {"source": "a calculated one from the Alexandria database", "space_group": "P2/c", "cell": {"a": 7.443, "b": 8.6, "c": 7.436, "beta": 109.51}, "sites": [["Ca", "4g", 0.2519, 0.1178, 0.0078], ["Ca", "4g", 0.2635, 0.3672, 0.4979], ["Te", "2e", 0, 0.6254, 0.25], ["Se", "2e", 0, 0.1232, 0.25], ["Se", "2f", 0.5, 0.3729, 0.25], ["Se", "2f", 0.5, 0.877, 0.25]]}}, "notes_on_the_results": {"notes": ["Through its 1 Te and 5 Se, Ca1 shares edges with 12 Ca, and corners with 6 Ca (Ca–Se/Te–Ca 177 to 178°). Through its 2 Te and 4 Se, Ca2 shares edges with 12 Ca, and corners with 6 Ca (Ca–Se/Te–Ca 177 to 178°).", "The relaxed crystal is itself among the listed phases, one from Alexandria.", "No moments survive from a start with parallel spins.", "The band gap is direct, at Γ."]}, "run_times": {"relaxation_and_ground_state": ["The learned potential PET-MAD, first guess at the structure, which DFT may not use (16 atoms): 14 s on 4 vCPUs (AMD EPYC).", "r²SCAN+rVV10 single point, 2 runs (16 atoms): 10 s (3×3×3 k-mesh, spin-polarised) and 10 s (90 k-points) on 16 vCPUs (AMD EPYC).", "r²SCAN+rVV10 single point (16 atoms, 16 k-points): 21 s on 4 vCPUs (AMD EPYC).", "r²SCAN+rVV10 relaxation (16 atoms, 3×3×3 k-mesh, 4 steps): 11 s on 16 vCPUs (AMD EPYC).", "r²SCAN+rVV10 single point with band energies, 2 runs (16 atoms, 3×3×3 k-mesh): 9 s (bands at 12 k-points) and 14 s (bands at 46 k-points) on 16 vCPUs (AMD EPYC).", "r²SCAN+rVV10+SOC single point with band energies, 2 runs (16 atoms, 16 k-points): 28 s (with a search for the band edges over many further k-points) and 30 s (bands at 11 k-points) on 16 vCPUs (AMD EPYC).", "Together these used 32 vCPU-minutes."]}}